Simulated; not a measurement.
{"formula": "AuGa2Te4", "space_group": "P-42m", "property": "orbital make-up of the electronic states", "method": {"name": "r²SCAN+rVV10, with Löwdin's projections of the states", "program": "our DFT code", "known_error": "In our tests on 61 crystals, our DFT code and VASP agreed within 0.05 eV on a centre and 1 point on a share nine times in ten, but another choice of orbitals often changes a share by 10 to 60% of itself, and typically moves a centre by 0.1 eV, or by 0.3 for an early metal's d and 0.7 for a metal's p."}, "notes": ["Our DFT code projects the states on free atoms' orbitals, made orthogonal by Löwdin's method, and our own script averages over energy, so counts and shares are approximate.", "A shell's centre is the mean energy of the middle 80% of its filled states, over all its element's atoms, and its marks are the means around their 10% and 90% points. Its count includes its share of the bonds, so a formally empty shell has one too.", "Energies are from the Fermi level, and states are counted down to −12 eV, or −17 for Ga 4s, Ga 4p, Te 5s and Te 5p. A shell may have gaps between its marks, so its centre is a mean and needn't be a level. Weight in a distant band can pull a mark far out, and the centre too.", "Densities of states are of both spins, and are converged to about 5%, except beside narrow peaks and in dips. Those at the Fermi level are averaged over about 0.1 eV, so beside a steep edge they take in its tail.", "The rest of the states lies in shells that aren't named, such as most elements' outer s, or in no orbital, as between the atoms. Most metals' empty p shells aren't projected on, so their neighbours' counts and shares take in part of that weight.", "These states are calculated without spin–orbit coupling, which would split Au 5d and Te 5p."], "structure": {"cell": {"a": 5.74, "c": 6.449}, "sites": [["Au", "1a", 0, 0, 0], ["Ga", "2f", 0.5, 0, 0.5], ["Te", "4n", 0.2717, 0.2717, 0.243]], "relaxed_in": "r²SCAN+rVV10", "starting_structure": "a calculated one from the Alexandria database"}, "values": {"filled_shells": {"Au 5d": {"electrons_per_atom": 9.7, "centre_eV": -4.02, "lower_mark_eV": -4.9, "upper_mark_eV": -1.8}, "Ga 4s": {"electrons_per_atom": 1.2, "centre_eV": -7.16, "lower_mark_eV": -12.1, "upper_mark_eV": -3.9}, "Ga 4p": {"electrons_per_atom": 1.9, "centre_eV": null, "lower_mark_eV": null, "upper_mark_eV": -1.6}, "Te 5s": {"electrons_per_atom": 1.7, "centre_eV": -11.23, "lower_mark_eV": -12.3, "upper_mark_eV": -6.2}, "Te 5p": {"electrons_per_atom": 4.2, "centre_eV": -2.78, "lower_mark_eV": -5.8, "upper_mark_eV": -0.6}}, "states_at_the_fermi_level_per_eV_per_atom": 0.45, "mean_states_per_eV_per_atom_in_ranges_from_the_fermi_level": {"−1.5 to 0 eV": 0.54, "−0.3 to 0 eV": 0.49, "0 to 0.3 eV": 0.44, "0 to 1.5 eV": 0.1}, "shares_at_the_fermi_level_percent": {"Te 5p": 81, "Au 5d": 10, "Ga 4p": 3, "Te 5s": 1, "Ga 4s": 1, "the rest": 4}, "states_at_the_fermi_level_per_eV_per_atom_of_its_element": {"Au 5d": 0.33, "Ga 4s": 0.013, "Ga 4p": 0.052, "Te 5s": 0.008, "Te 5p": 0.64}}, "ground_state": {"method": "r²SCAN+rVV10", "program": "our DFT code", "energy_above_hull_meV_per_atom": 50, "magnetic_order": "none"}, "notes_on_the_results": {"notes": ["Part of Ga 4p lies far down, among the s bands, which pull its lower mark down to −11.6 eV, and can pull its centre too, which comes out at −4.88 eV, so neither is given as a value.", "Within 1.5 eV of the Fermi level the density of states, per eV and atom and averaged over about 0.1 eV, is highest (0.81) at the lower end of that range. Unaveraged, it is under 0.002, as in a gap or a very light band, from about +0.39 to +1.34 eV."]}, "run_times": {"this_property": ["Our DFT code, r²SCAN+rVV10 single point with density of states (7 atoms, 6×6×6 k-mesh, 1,440-point k-mesh for the density of states): 24 s on 16 vCPUs (AMD EPYC)."]}}